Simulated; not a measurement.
{"formula": "ScPd4Au5", "space_group": "P-1", "property": "Mössbauer parameters", "of": {"nucleus": "197Au"}, "method": {"name": "r²SCAN", "program": "dft", "known_error": "Those of linear gold(I) were 11 to 38% too small, and those of square-planar gold(III) up to 1.9 mm/s off, most of all where the measured one is near zero."}, "notes": ["Spin–orbit coupling is left out, which can move the gradients at and beside Au. In our tests it moved some heavy elements' by next to nothing, and Bi's in Bi₂Se₃ by over half."], "structure": {"cell": {"a": 4.88, "b": 5.715, "c": 6.449, "alpha": 76.22, "beta": 74.9, "gamma": 75.72}, "sites": [["Sc", "1a", 0, 0, 0], ["Pd", "2i", 0.1965, 0.2948, 0.6073], ["Pd", "2i", 0.3966, 0.1012, 0.2004], ["Au", "1c", 0, 0.5, 0], ["Au", "2i", 0.2033, 0.8012, 0.5967], ["Au", "2i", 0.399, 0.6056, 0.1993]], "relaxed_in": "r²SCAN", "starting_structure": "a calculated one from the Alexandria database"}, "values": {"sites": {"Au1": {"isomer_shift_mm_per_s": null, "quadrupole_splitting_mm_per_s": 2.16, "Vzz_1e21_V_per_m2": 20.0, "asymmetry": 0.32, "Vzz_axis": "towards a neighbouring Sc"}, "Au2": {"isomer_shift_mm_per_s": null, "quadrupole_splitting_mm_per_s": 0.65, "Vzz_1e21_V_per_m2": 5.75, "asymmetry": 0.61, "Vzz_axis": "along its bonds to Au and Sc"}, "Au3": {"isomer_shift_mm_per_s": null, "quadrupole_splitting_mm_per_s": 0.83, "Vzz_1e21_V_per_m2": 7.61, "asymmetry": 0.44, "Vzz_axis": "at 50° to its shortest bond (to Pd)"}}}, "ground_state": {"method": "r²SCAN", "program": "dft", "energy_above_hull_meV_per_atom": 15, "magnetic_order": "none"}, "notes_on_the_results": {"notes": ["The parameters are for atoms at rest. Velocities are for the γ ray of 77.3 keV. The splitting has the sign of eQVzz, for the ground level's tabulated quadrupole moment Q of +547 mb (Stone, IAEA, INDC(NDS)-0833, 2021). A site's number counts its element's sites in the structure's order.", "At Au1 the isomer shift comes out as +1.30 mm/s.", "At Au2 the isomer shift comes out as +1.24 mm/s.", "At Au3 the isomer shift comes out as +1.07 mm/s.", "By Löwdin's projections in the DFT code, Au1's d orbitals hold 9.69 electrons, and dxy + dx²−y² − (dxz + dyz)/2 − dz² is +0.05, with z along the axis of Vzz; Au2's d orbitals hold 9.73 electrons, and dxy + dx²−y² − (dxz + dyz)/2 − dz² is +0.03, with z along the axis of Vzz; Au3's d orbitals hold 9.72 electrons, and dxy + dx²−y² − (dxz + dyz)/2 − dz² is +0.03, with z along the axis of Vzz. These counts move charge from anions to cations, so they compare only between sites with like neighbours, and to about 0.03 electron. A positive imbalance makes Vzz more positive, but uneven p orbitals, which aren't counted, often outweigh it.", "The isomer shift is against a source in Pt, from the density at the nucleus by a straight line that is fitted to the measured shifts of 12 sites. It misses those by nearly a fifth of their range, so the shift isn't given as a value."]}, "run_times": {"this_property": ["r²SCAN single point with electric field gradients (10 atoms, 2,431 k-points): 3.9 min on 16 vCPUs (Intel Xeon).", "r²SCAN single point with electric field gradients on a coarser k-mesh as a check (10 atoms, 1,170 k-points): 96 s on 16 vCPUs (Intel Xeon).", "r²SCAN single point (10 atoms, 560 k-points): 32 s on 16 vCPUs (AMD EPYC).", "Together these used 96 vCPU-minutes."]}}